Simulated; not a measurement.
{"material": "amorphous As₁₆Te₅₈Se₂₆", "family": "selector and phase-change alloys", "design": {"base": "Te", "second": "Se", "second_percent": 26, "third": "As", "third_percent": 16, "fourth": null, "fourth_percent": 0}, "nominal_atomic_percent": {"As": 16.0, "Se": 26.0, "Te": 58.0}, "method": "One cell of this glass. A learned potential (a NEP) made a melt of about 100 atoms at 1400 K. The DFT code then cooled it on r²SCAN+rVV10's own forces, from 1200 to 300 K at 14 K/ps under 0.3 GPa, at Γ, with large-core PAW datasets, a cutoff of 300 eV, a smearing of 0.15 eV, steps of 10 fs and a loose convergence of the electrons. It then relaxed the atoms and the volume at 0 K, with its usual datasets. One cell's values scatter about the glass's. The load was chosen to bring six trial glasses near their measured densities when a learned potential cooled them. So fast a quench leaves more disorder than a real glass has, and the composition may really crystallise or unmix. The DFT code calculated the cells in r²SCAN+rVV10 at Γ, without spin. A cell counts as relaxed if no force is over 0.15 eV/Å. A learned potential proposes how the ions follow a strain or a field, and directions in which it slides are pinned. That can leave one cell's modulus a fifth too high. The moduli are Voigt's averages, an upper bound. Neighbours are counted within 0.4 Å of the sum of their covalent radii but not across four-membered rings, and their means are over the atoms. The mean bond length averages each kind of bond's median. The formation energy is from the elements' crystals, in the same build and at the same cutoff but on their own k-meshes, with no correction. The electrons' responses are plain r²SCAN's. ε∞ and the Born charges are by perturbation theory, on a shifted 2×2×2 mesh. The spectrum is the DFT code's, of independent electrons on a 2×2×2 mesh, with the empty bands raised by HSE06's shift. Tauc's line is fitted where α is 100,000 to 400,000 per cm. The index is at 1550 nm, from that spectrum alone. The index leaves out the defects' absorption, below the Tauc gap or under 0.25 eV in r²SCAN. From that cut up to the foot of the range of Tauc's fit, or to 0.2 eV above the cut if that is higher, ε₂ is capped by a curve of Tauc's form, (1 − cut/E)², which is scaled to meet the spectrum there, so that ε₂ falls to zero with no step. That shape is a choice. The cut, and the share of ε₂ that the cap keeps, are the whole glass's. A nearly gapless cell's index can be a fifth from the others'. In plain r²SCAN this cell's gap is 0.74 eV at Γ, but 0.59 eV on the spectrum's mesh, so a gap at Γ overstates its band gap.", "check_against_measurements": "None of these values has been checked against measurements.", "atoms_in_the_cell": {"As": 16, "Se": 26, "Te": 58}, "density_g_per_cm3": 5.242, "youngs_modulus_gpa": null, "mean_coordination": 2.3, "mean_bond_length_angstrom": 2.644, "formation_energy_ev_per_atom": 0.079, "static_dielectric_constant": 22.326, "refractive_index": 3.955, "tauc_gap_ev": 0.819, "bulk_modulus_gpa": null, "shear_modulus_gpa": null, "electronic_dielectric_constant": 14.154, "hse06_gap_between_levels_at_gamma_ev": 1.064, "failures": [], "structure_relaxed_by_dft": {"cubic_cell_side_angstrom": 15.0, "positions_angstrom": {"As": [[9.16, 3.38, 1.179], [3.16, 4.707, 5.097], [7.368, 12.694, 13.193], [6.898, 11.301, 5.748], [8.625, 14.735, 0.619], [8.641, 7.285, 0.928], [7.956, 8.777, 9.179], [11.021, 9.404, 14.376], [0.885, 0.545, 3.456], [4.91, 7.706, 5.161], [6.886, 12.396, 9.201], [5.328, 13.195, 5.332], [6.842, 10.451, 12.258], [13.906, 13.851, 9.338], [14.608, 7.242, 10.897], [7.019, 6.358, 11.811]], "Se": [[6.789, 6.829, 6.419], [10.039, 0.342, 13.783], [5.296, 2.515, 14.645], [5.269, 11.214, 10.594], [8.689, 9.458, 14.934], [9.664, 1.294, 2.223], [4.58, 7.626, 14.101], [3.119, 6.709, 6.438], [14.556, 5.226, 9.437], [6.138, 4.136, 11.523], [13.241, 8.533, 8.459], [11.121, 5.937, 6.386], [6.555, 7.329, 2.101], [5.066, 13.024, 13.799], [11.403, 2.266, 7.951], [3.244, 3.712, 14.077], [5.444, 12.897, 1.153], [1.382, 3.664, 6.258], [13.431, 8.691, 4.784], [2.03, 10.188, 4.007], [7.02, 14.718, 4.472], [3.015, 8.997, 12.903], [8.284, 5.777, 13.756], [2.84, 5.856, 10.455], [7.393, 10.944, 3.371], [9.53, 2.55, 9.398]], "Te": [[10.122, 5.856, 4.058], [9.342, 9.089, 6.965], [11.946, 7.349, 11.238], [13.27, 13.74, 6.731], [5.051, 13.833, 7.881], [14.391, 1.581, 9.305], [3.362, 5.816, 0.447], [13.483, 2.025, 12.075], [11.742, 4.188, 1.384], [7.846, 1.077, 8.149], [11.971, 5.041, 9.606], [3.954, 8.187, 10.293], [2.918, 14.542, 10.825], [14.126, 6.987, 14.863], [0.72, 3.172, 3.069], [13.436, 14.658, 3.222], [9.781, 13.645, 7.758], [1.226, 11.287, 11.505], [0.01, 9.186, 6.744], [12.794, 1.855, 0.178], [13.814, 10.123, 12.176], [9.113, 10.382, 10.902], [3.356, 14.221, 1.934], [0.883, 12.887, 6.339], [1.744, 8.338, 2.341], [2.183, 1.906, 9.708], [10.223, 2.079, 5.636], [7.172, 4.637, 5.212], [11.538, 13.826, 10.374], [5.017, 3.165, 6.235], [8.742, 6.327, 9.772], [14.237, 14.498, 12.879], [4.672, 9.908, 6.518], [12.155, 9.349, 1.816], [11.272, 11.213, 6.881], [1.939, 14.822, 13.405], [0.356, 5.62, 12.847], [11.198, 12.04, 14.049], [14.274, 6.486, 3.849], [4.348, 1.214, 3.597], [8.971, 2.678, 13.62], [9.124, 13.276, 4.937], [0.099, 12.033, 3.29], [4.809, 4.593, 9.402], [14.71, 11.32, 0.501], [0.412, 2.752, 0.35], [2.287, 10.271, 0.317], [2.055, 9.996, 9.246], [13.483, 4.922, 6.039], [9.952, 8.567, 3.336], [7.544, 14.217, 11.031], [5.744, 3.135, 1.993], [12.509, 10.869, 9.581], [12.761, 2.304, 4.604], [10.177, 12.765, 1.509], [1.525, 0.67, 6.05], [5.694, 9.774, 1.849], [11.644, 6.04, 14.046]]}}, "notes_on_the_results": {"why_null": "Values of youngs_modulus_gpa, bulk_modulus_gpa and shear_modulus_gpa that aren't known to be sound are left out."}, "run_times": ["melt and quench on a learned NEP in LAMMPS, and an anneal on PET-MAD-S 1.6, of which only 4 hot melts are used here, 6 runs (100 atoms): 1,124 to 1,530 s each on 4 vCPUs (AMD EPYC).", "r²SCAN+rVV10 dynamics in the DFT code, for one of a quench's four stages, 16 runs (100 atoms): 191 to 358 s each on one H100.", "r²SCAN+rVV10 relaxation, 4 runs (100 atoms): 614 to 1,235 s each on 8 vCPUs (Intel Xeon).", "r²SCAN optical spectrum and HSE06 levels in the DFT code, 4 runs (100 atoms): 185 to 362 s each on 16 vCPUs (AMD EPYC, Intel Xeon).", "r²SCAN+rVV10 elastic constants in the DFT code, with the ions' moves proposed by the learned potential PET-MAD-S 1.6, 4 runs (100 atoms): 264 to 507 s each on 16 vCPUs (AMD EPYC, Intel Xeon).", "r²SCAN response to a field in the DFT code, 4 runs (100 atoms): 25 to 37 s each on one H100.", "r²SCAN+rVV10 force constants in the DFT code, along moves proposed by the learned potential PET-MAD-S 1.6, 4 runs (100 atoms): 173 to 341 s each on 16 vCPUs (AMD EPYC, Intel Xeon)."]}